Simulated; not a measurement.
{"formula": "Fe3Se4", "space_group": "C2/m", "property": "relaxed structure and formation energy", "method": {"name": "r²SCAN+rVV10", "program": "dft", "known_error": "On layered crystals in our tests, it missed measured formation enthalpies by 0.08 eV per atom and volumes by 1.9% on average. Its competing phases and elements may have used any of our builds. Put on one zero, their energies agreed within 0.13 meV per atom in nine of ten, but about one magnetic run in fifty ended in another state."}, "notes": ["A learned potential took the relaxation's first steps, and DFT finished it. No distortion of lower symmetry was looked for, except any that an order of spins or orbitals brings, so the crystal may be unstable against one.", "The hull is built from a list of measured and predicted phases of these elements, in the same method. Most of those were relaxed by a learned potential and then loosely by DFT, which in a few left the potential's cell as it was.", "In our tests the cohesive energies of 22 transition metals missed by 0.4 eV per atom on average, and a compound carries its elements' errors in proportion.", "A label such as Fe1 counts that element's sites, in the structure's order.", "The formation energy is relative to ferromagnetic bcc Fe and trigonal Se.", "A real form can lie above another if it is made at high pressure or temperature. DFT can also misrank two forms, as r²SCAN puts rutile above anatase, and hcp Co above bcc.", "r²SCAN+rVV10 can give a metal moments that are too large, or that the real one lacks, and can choose the wrong order."], "caution": "Some of these results are doubtful; see the notes after them.", "values": {"formation_energy_eV_per_atom": -0.331, "energy_above_hull_meV_per_atom": 57, "cohesive_energy_eV_per_atom": 3.99, "band_gap_eV": 0.0, "states_at_fermi_level_per_eV_per_atom": 0.19, "unenhanced_sommerfeld_coefficient_mJ_per_K2_per_mol_of_atoms": 0.46, "density_g_per_cm3": 6.07, "volume_Å3_per_atom": 18.88, "magnetic_order": "antiferromagnetic", "kind_of_order_is_decided_in_this_method": true, "net_moment_μB_per_formula_unit": 0.0, "dimensions_of_bonding": 3, "is_polar": false, "nearest_neighbours_Å": {"Fe–Se": 2.44}, "neighbours": {"Fe1": "6 Se (2 at 2.57 and 4 at 2.58 Å) and 2 Fe at 2.77 Å [FeSe₆ octahedron, angles 86 to 94°]", "Fe2": "6 Se at 2.44 to 2.80 Å and 1 Fe at 2.77 Å [FeSe₆ octahedron, uneven bonds, angles 78 to 98°]", "Se1": "4 Fe (1 at 2.44, 2 at 2.51 and 1 at 2.57 Å)", "Se2": "5 Fe (2 at 2.58, 2 at 2.59 and 1 at 2.80 Å)"}, "lowest_mixture_of_other_formulas": [{"formula": "Fe4Se5", "space_group": "P4/n", "share_of_atoms": 0.857, "formation_energy_eV_per_atom": -0.396, "structure_is_from": "our own calculations"}, {"formula": "FeSe2", "space_group": "Pnnm", "share_of_atoms": 0.143, "formation_energy_eV_per_atom": -0.341, "structure_is_from": "the Materials Project"}], "energy_above_that_mixture_meV_per_atom": 57}, "measured": ["Measured at an unlisted temperature: a = 12.704 Å, b = 3.541 Å, c = 6.208 Å and β = 117.43° (Acta Chemica Scandinavica 24, 2435, 1970; COD 1527086). The relaxed volume is 6.7% larger. In the measured cell, the relaxed fractional coordinates put every atom within 0.14 Å of its measured place. One Fe atom's 2 nearest Fe in the measured crystal lie at a mean of 2.92 Å, and in the relaxed one the same atoms lie at a mean of 2.77 Å. Either the calculation or the measurement may be at fault, since published coordinates are often much less sure than the cell.", "The measured enthalpy of formation is −0.348 ± 0.044 eV per atom, at 298 K, taken here to be of the form with space group C2/m (quoted by Matulová et al., International Journal of Molecular Sciences, 2022).", "The measured magnetic order is ferrimagnetic, at 4.2 K, by neutron diffraction (quoted by Saucedo et al., The Journal of Physical Chemistry C, 2021).", "The measured ordered moment of its Fe atoms is 2.89 μB, on one of the two iron sites, at 4.2 K, by neutron diffraction (quoted by Saucedo et al., The Journal of Physical Chemistry C, 2021).", "The measured Curie temperature is about 323 K, from the magnetisation, on nanorods (Sen Bishwas and Poddar, arXiv:1612.06512, 2016).", "The measured heat capacity is 31.44 J/(K·mol of atoms), at 298 K (quoted by Matulová et al., International Journal of Molecular Sciences, 2022).", "The measured standard entropy is 39.97 J/(K·mol of atoms), at 298 K (quoted by Matulová et al., International Journal of Molecular Sciences, 2022).", "A measured enthalpy of formation is usually for about 298 K, and from the elements in their standard states. It includes zero-point motion and the heat that the compound and its elements take up from 0 K, which a calculated formation energy leaves out.", "A real order can be non-collinear, or repeat over a longer distance than any of the few arrangements that are calculated.", "An ordered moment that is measured by neutrons includes the orbital part, and in an antiferromagnet is lowered by zero-point fluctuations of the spins, while a calculated one is the spin within a sphere.", "Measured: band gap 0 eV (metallic, no gap).", "Measured: density 6.52 g/cm³ (monoclinic, pseudo NiAs type, powder, 293 K, X-ray density from cell, neutron diffraction).", "Measured: formation enthalpy -235 kJ/mol (give or take 0.044, at 298 K).", "Measured: formation enthalpy -0.314 eV/atom (298 K).", "Measured: formation enthalpy -212.2 kJ/mol.", "Measured: saturation moment per atom 0.0986 μB (ordered NiAs type).", "Measured: saturation moment per atom 0.1286 μB (powder, experimental value quoted from Lambert-Andron 1969).", "Measured: volume 17.70 Å³/atom (diffraction)."], "structure": {"cell": {"a": 13.027, "b": 3.606, "c": 6.508, "beta": 120.15}, "sites": [["Fe", "2a", 0, 0, 0], ["Fe", "4i", 0.245, 0, 0.287], ["Se", "4i", 0.1157, 0, 0.4573], ["Se", "4i", 0.3679, 0, 0.0361]], "relaxed_in": "r²SCAN+rVV10", "before_relaxation": {"source": "a measured one from the Crystallography Open Database", "space_group": "C2/m", "cell": {"a": 12.704, "b": 3.541, "c": 6.208, "beta": 117.43}, "sites": [["Fe", "2a", 0, 0, 0], ["Fe", "4i", 0.2571, 0, 0.3002], ["Se", "4i", 0.1111, 0, 0.4477], ["Se", "4i", 0.3623, 0, 0.0253]]}}, "notes_on_the_results": {"notes": ["The states at the Fermi level are averaged over about 0.1 eV. Its bands overlap so little that this average may be what gives it most of them, so they and the Sommerfeld coefficient are only rough.", "Its volume ends 7% larger than in the measured structure from which it began, which is beyond the usual error.", "Through its 6 Se, Fe1 shares faces with 2 Fe, edges with 2 Fe, and corners with 12 Fe (Fe–Se–Fe 123 to 131°). Through its 6 Se, Fe2 shares a face with 1 Fe, edges with 6 Fe, and corners with 6 Fe (Fe–Se–Fe 123 to 131°).", "Another structure of this formula, one built by analogy with a form of Co₃Se₄, in space group Fd-3m, lies 20 meV per atom below the crystal. That structure has a formation energy of −0.351 eV per atom and 20.0 Å³ per atom, and is listed with 14 atoms in its primitive cell. On its own mesh of k-points, that structure's gap is zero in r²SCAN+rVV10 (a full calculation may find another magnetic order, and a gap that differs by about 1 eV).", "It has no gap, as the valence and conduction bands overlap, by at least 0.12 eV.", "Its bands, in r²SCAN+rVV10, touch or overlap only slightly, and that functional can close a real gap."]}, "run_times": {"relaxation_and_ground_state": ["r²SCAN+rVV10 single point, 27 runs: from 10 s (7 atoms, 96 k-points, spin-polarised) to 2.9 min (7 atoms, 768 k-points, spin-polarised) on 4 vCPUs, summing to 24 min.", "r²SCAN+rVV10 single point, 4 runs (14 atoms, spin-polarised, light settings): from 3 s to 4 s (both of those: 216 k-points) on one H100 GPU, summing to 14 s.", "r²SCAN+rVV10 single point, 11 runs (spin-polarised, light settings): from 8 s (7 atoms, 480 k-points) to 19 s (14 atoms, 200 k-points) on 16 vCPUs, summing to 2.1 min.", "r²SCAN+rVV10 relaxation, 10 runs (spin-polarised): from 21 s (14 atoms, 150 k-points, 3 steps) to 81 s (14 atoms, 150 k-points, 13 steps) on 16 vCPUs, summing to 6.7 min.", "r²SCAN+rVV10 relaxation, 2 runs (7 atoms, spin-polarised, 6 steps): 64 s (288 k-points) and 1.7 min (324 k-points) on 4 vCPUs (Intel Xeon).", "r²SCAN+rVV10 relaxation, 2 runs (14 atoms, spin-polarised): 6 s (162 k-points, 9 steps) and 9 s (225 k-points, 17 steps) on one H100 GPU.", "r²SCAN+rVV10 single point with band energies (14 atoms, 336 k-points, bands at 232 k-points, spin-polarised): 4 s on one H100 GPU.", "r²SCAN+rVV10 single point with band energies, 2 runs (14 atoms, 336 k-points, spin-polarised): 1.8 min (bands at 37 k-points) and 1.9 min (bands at 42 k-points) on 4 vCPUs (Intel Xeon 6975P-C).", "Together these used 4.4 vCPU-hours and 33 s of an H100."]}}